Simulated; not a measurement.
{"formula": "Co4Pd3", "space_group": "I4/mmm", "property": "Bader charges", "method": {"name": "r²SCAN, with Bader's analysis of the density", "program": "our DFT code", "known_error": "In our tests on over 100 crystals, our DFT code's and VASP's mean charges of an element differed by 0.01 e in the median, and by about 0.3 e at most, in perchlorates, where our DFT code's match a calculation with all the electrons."}, "notes": ["Sites are numbered by element in the order of the structure's list, and are given only where an element's atoms differ by 0.05 e or more.", "A Bader charge is not an oxidation state: in a salt it's usually smaller, and in an alloy it also counts how the atoms share the space.", "Our own script averages the atoms' charges, and gives any maximum of the density on a bond between two like atoms of a non-metal or metalloid to those atoms.", "Electrons between the atoms, as in an electride, count as an atom's unless the density has a maximum there.", "The remaining notes are on the crystal's structure and ground state.", "r²SCAN puts the magnetic metals Cr, Fe and Co too low in energy beside many of their compounds, so one that has been made can seem unstable, most of all where that element is among its competing phases.", "r²SCAN can give a metal moments that are too large, or that the real one lacks, and can choose the wrong order."], "structure": {"cell": {"a": 2.642, "c": 25.436}, "sites": [["Co", "4e", 0, 0, 0.1357], ["Co", "4e", 0, 0, 0.4261], ["Pd", "2a", 0, 0, 0], ["Pd", "4e", 0, 0, 0.2918]], "relaxed_in": "r²SCAN", "starting_structure": "a calculated one from the Alexandria database"}, "values": {"mean_charges_e": {"Co": 0.2, "Pd": -0.26}, "charges_of_unlike_sites_e": {"Pd1": -0.37, "Pd2": -0.21}, "mean_basin_volumes_Å3": {"Co": 11.0, "Pd": 15.0}}, "ground_state": {"method": "r²SCAN", "program": "our DFT code", "energy_above_hull_meV_per_atom": 46, "magnetic_order": "ferromagnetic"}, "run_times": {"this_property": ["Our DFT code, r²SCAN single point with Bader charges (7 atoms, 968 k-points, spin-polarised): 2.2 min on 4 vCPUs (Intel Xeon)."]}}